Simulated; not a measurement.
{"formula": "CaScAuSn", "space_group": "F-43m", "property": "Bader charges", "method": {"name": "r²SCAN, with Bader's analysis of the density", "program": "our DFT code", "known_error": "In our tests on over 100 crystals, our DFT code's and VASP's mean charges of an element differed by 0.01 e in the median, and by about 0.3 e at most, in perchlorates, where our DFT code's match a calculation with all the electrons."}, "notes": ["A Bader charge is not an oxidation state: in a salt it's usually smaller, and in an alloy it also counts how the atoms share the space.", "Our own script averages the atoms' charges, and gives any maximum of the density on a bond between two like atoms of a non-metal or metalloid to those atoms.", "Electrons between the atoms, as in an electride, count as an atom's unless the density has a maximum there.", "The values leave out spin–orbit coupling."], "structure": {"cell": {"a": 7.186}, "sites": [["Ca", "4a", 0, 0, 0], ["Sc", "4b", 0.5, 0.5, 0.5], ["Au", "4c", 0.25, 0.25, 0.25], ["Sn", "4d", 0.75, 0.75, 0.75]], "relaxed_in": "r²SCAN", "starting_structure": "a calculated one from the Alexandria database"}, "values": {"mean_charges_e": {"Ca": 1.34, "Sc": 1.53, "Au": -1.46, "Sn": -1.41}, "mean_basin_volumes_Å3": {"Ca": 13.2, "Sc": 13.2, "Au": 31.7, "Sn": 34.7}}, "ground_state": {"method": "r²SCAN", "program": "our DFT code", "energy_above_hull_meV_per_atom": 120, "magnetic_order": "none"}, "run_times": {"this_property": ["Our DFT code, r²SCAN single point with Bader charges (4 atoms, 13×13×13 k-mesh): 8 s on 4 vCPUs (AMD EPYC)."]}}